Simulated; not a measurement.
{"formula": "Tl3BS3", "space_group": "P2_1/m", "property": "point defect", "of": {"defect": "interstitial Tl"}, "method": {"name": "r²SCAN supercell at one k-point, searched from several starting structures in PBEsol, corrected for its size, and set against HSE06's band edges", "program": "VASP 6.6.1, with our DFT code for the band edges and the permittivity, and pydefect 0.10.1 for the correction"}, "notes": ["Charges from +1 to −1 were calculated, in a supercell of 56 atoms whose images lie 11.9 Å apart. There, at one mean-value k-point, away from Γ, VASP relaxed eight defect structures with PBEsol, and then, with r²SCAN, the best at each charge that the defect held. A relaxation stops, often at its first step in the second functional, once it is predicted to gain under 4 meV more in the first or 8 meV in the second, and that gain is counted. One that runs out of steps may have up to 50 meV left. The size correction (after Kumagai and Oba) uses a static permittivity of 22 to 26 by axis.", "The remaining notes are on the crystal's structure and ground state.", "The gap in r²SCAN is typically 20 to 30% too narrow, by our tests.", "With spin–orbit coupling a gap in r²SCAN is usually too narrow, so it needn't be nearer the real one than the gap without."], "caution": "Some of these results are doubtful; see the notes after them.", "values": {"host_band_gap_eV": 1.76, "stable_charges": [1, 0], "transition_levels": [{"charges": "+1/0", "above_valence_band_eV": 1.5, "below_conduction_band_eV": 0.25, "kind": "probably a shallow donor"}], "formation_energy_with_fermi_level_at_valence_band_top_eV": {"+1": 0.15, "0": 1.65}, "formation_energy_with_fermi_level_in_mid_gap_eV": 1.02, "growth_for_these_energies": {"favours_the_defect": "most", "chemical_potentials_from_elements_at_0_K_eV": {"Tl": -0.19}, "in_equilibrium_with": ["solid Tl₂S from the Materials Project", "solid Tl₄B₉S₉ (structure by analogy)"]}, "opposite_growth": {"chemical_potentials_from_elements_at_0_K_eV": {"Tl": -0.67}, "in_equilibrium_with": ["solid Tl₂B₂S₅ (structure by analogy)", "solid Tl₂B₂S₇ (structure by analogy)"], "adds_to_formation_energy_eV": 0.48}, "unpaired_electrons": {"+1": 0, "0": 1}}, "structure": {"cell": {"a": 5.581, "b": 9.807, "c": 6.716, "beta": 97.71}, "sites": [["Tl", "2e", 0.1675, 0.25, 0.0168], ["Tl", "4f", 0.2772, 0.5517, 0.6728], ["B", "2e", 0.6102, 0.25, 0.7393], ["S", "2e", 0.3252, 0.25, 0.5713], ["S", "4f", 0.2497, 0.5881, 0.178]], "relaxed_in": "r²SCAN", "starting_structure": "a measured one from the Crystallography Open Database"}, "ground_state": {"method": "r²SCAN", "program": "our DFT code", "energy_above_hull_meV_per_atom": 0, "magnetic_order": "none"}, "notes_on_the_results": {"notes": ["From another starting structure this defect rearranged the whole cell, so a lower form exists, its energies are upper limits, and its levels may be wrong.", "Aligned by the mean electrostatic potential, HSE06's valence-band top lies 0.18 eV below r²SCAN's, and its conduction-band bottom 0.07 eV above r²SCAN's, whose gap is 1.52 eV with the supercell's settings. These values leave out spin–orbit coupling, which narrows the ground state's gap by 0.13 eV. Unless it is said below, a deep level stays put while those edges move, so its depth changes by that edge's shift.", "At a charge of 0 the electron has a wide orbital made of the band's own states, so that electron's energy is counted from the conduction-band bottom, and moves with it from r²SCAN to HSE06.", "At a charge of +1, it has 3 S at 2.88 to 3.14 Å and 2 Tl at 3.01 Å, and one Tl atom has moved 1.2 Å away from it. At a charge of 0, with one unpaired electron and 31% of the atoms' spin on two Tl, it has 1 B at 2.92 Å, 4 Tl at 3.01 to 3.60 Å and 2 S at 3.05 Å, and one Tl atom has moved 1.2 Å away from it.", "From its element at 0 K, whatever else that would form, it costs 0.19 eV less.", "The following capture's numbers are only for information, and aren't settled, since a carrier has a wide orbital, which so small a cell confines. At a charge of 0 the defect can capture a hole from the valence-band top, which frees 1.50 eV. The atoms then rearrange, by 70.3 amu^½ Å in mass-weighted distance, and give 0.20 eV to phonons, so the emission peaks at 1.30 eV. Of that relaxation, 0.13 eV is the correction for the cell's size, mostly for the ions' polarisation beyond it. The motion and its forces are only those within the cell. An atom moves by 1.5 Å or more, so that distance is too long if a like site lies nearer. They relax too little within the cell for the phonons' energy to be told from noise, but by a classical estimate the band is 0.24 eV wide at half its height at 300 K. As it came, that energy is 21 meV, for a Huang–Rhys factor of 9.7, which is only for information. The two states' parabolas cross 2.1 eV up, which is the classical barrier to capture without light. Any error in HSE06's gap passes into these energies.", "At a charge of −1 at least one starting structure didn't settle, or rearranged the whole cell, and is left out.", "These further numbers aren't settled. A state at a charge of −1 isn't counted, since a carrier is too loosely held for this method to be trusted on its energy. If it is counted, then by r²SCAN's own states, at +1, 0 and −1, (0/−1) lies 0.06 eV below the conduction-band bottom. A carrier in a wide orbital is counted from its band edge there, and moves with it from r²SCAN to HSE06. The energy of so spread an electron depends on the cell. At its one k-point, the perfect crystal's lowest empty level lies 0.17 eV above the conduction-band bottom.", "The level (+1/0) is probably shallow, since nearly all of its depth is the correction for the cell's size. Each charge's spin was chosen at a k-point that splits degenerate levels, and in PBEsol unless another came close there, so a higher one may be the true one. Only its likeliest places were calculated, so a lower one may have been missed. Only the nearest neighbours are listed, so longer bonds may be left out.", "The remark that a lower form exists rests on a run at a charge of +3, beyond the charges that were calculated here. So a further charge may be stable, but that doesn't show a lower form at any of these."], "on_the_method": {"known_error": "This sort of defect wasn't checked systematically, but donors' levels deeper than 0.1 eV were 0.4 eV from measured ones on average, and anion vacancies' 0.6 eV; formation energies were 0.5 eV off for Schottky and Frenkel pairs, nearly all in halides, and a like calculation of neutral oxygen vacancies was 0.8 eV off."}}, "run_times": {"this_property": ["Our DFT code, r²SCAN single point (14 atoms, 36 k-points): 4 s on 4 vCPUs (AMD EPYC).", "Our DFT code, r²SCAN single point (14 atoms, 120 k-points): 9 s on 16 vCPUs (Intel Xeon).", "Our DFT code, HSE06 single point with band energies (14 atoms, 32 k-points, bands at 6 k-points): 3.9 min on 16 vCPUs (Intel Xeon).", "Our DFT code, r²SCAN single point with band energies (14 atoms, 72 k-points, bands at 4 k-points): 10 s on 4 vCPUs (AMD EPYC).", "Our DFT code, r²SCAN DFPT Γ-point phonons, permittivity and Born charges with their ground state (14 atoms, 40 k-points, further k-points of its own for the field's response): 85 s on 16 vCPUs (AMD EPYC).", "Our DFT code, r²SCAN DFPT Γ-point phonons with their ground state (14 atoms, 168 k-points): 70 s on 16 vCPUs (AMD EPYC).", "pydefect, finite-size charge corrections, 9 runs: 2 to 3 s each on 4 vCPUs (AMD EPYC), summing to 24 s.", "Its runs, timed or not, include those on the perfect crystal, and any on an element, but not those behind its hull of competing phases."]}}